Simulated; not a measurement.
{"formula": "CaLaFeVO6", "space_group": "Pc", "property": "band gap and magnetic moments under pressure", "method": {"name": "r²SCAN+U (U = 2.5 eV on Fe and 1 eV on V), from cells of slightly less and more volume with the shape and atoms relaxed, at 0 K", "program": "dft", "known_error": "In our tests of r²SCAN on nine mostly stiff crystals without moments, the gap's dE/d ln V was on average 1.0 eV from the measured one and its dE/dP 7 meV per GPa, though a soft crystal's error per GPa can be many times that, and those tests say nothing of a magnet's slopes."}, "notes": ["The remaining notes are on the crystal's structure and ground state.", "In our tests on oxides, the gap in r²SCAN with a U missed measured ones by 0.5 eV on average, and was about as often too wide as too narrow.", "r²SCAN+U can choose the wrong magnetic order, or give one to a crystal that really has none."], "caution": "The crystal's structure or ground state is in some doubt; see the notes after the results.", "structure": {"cell": {"a": 5.472, "b": 5.54, "c": 9.368, "beta": 125.65}, "sites": [["Ca", "2a", 0, 0.2072, 0], ["La", "2a", 0.4787, 0.2789, 0.4996], ["Fe", "2a", 0.2374, 0.251, 0.7507], ["V", "2a", 0.7361, 0.2498, 0.2486], ["O", "2a", 0.0558, 0.033, 0.2877], ["O", "2a", 0.4122, 0.4581, 0.2092], ["O", "2a", 0.486, 0.0302, 0.7132], ["O", "2a", 0.5791, 0.2627, 0.0114], ["O", "2a", 0.9118, 0.2327, 0.4902], ["O", "2a", 0.9905, 0.4652, 0.793]], "relaxed_in": "r²SCAN+U (U = 2.5 eV on Fe and 1 eV on V)", "starting_structure": "a calculated one from the Materials Project"}, "values": {"gap_slope_with_pressure_meV_per_GPa": -9.7, "gap_slope_with_log_volume_eV": 1.78, "least_direct_gap_slope_with_log_volume_eV": 1.7, "log_moment_slope_with_log_volume": 0.14, "hydrostatic_bulk_modulus_GPa": 183}, "ground_state": {"method": "r²SCAN+U", "program": "dft", "energy_above_hull_meV_per_atom": 21, "band_gap_eV": 0.97, "magnetic_order": "antiferromagnetic"}, "notes_on_the_results": {"notes": ["With 2% less and more volume (steps of 0.02 in ln V), and the shape and atoms relaxed, in the same magnetic order, the pressure changes by +3.82 and −3.49 GPa, which is a bulk modulus of 183 GPa. Each 1% of volume changes a by 0.29%, b by 0.38% and c by 0.30%, and the angles too.", "The r²SCAN+U gap changes by −36 meV when squeezed and by +36 meV when stretched, so dE/d ln V is 1.78 eV and dE/dP is −9.7 meV per GPa.", "The least direct gap changes by −34 meV when squeezed and by +34 meV when stretched, so its dE/d ln V is 1.70 eV and its dE/dP is −9.3 meV per GPa.", "The integral of the spin density's size, which is 0.57 μB per atom, changes by −0.29% when squeezed and by +0.28% when stretched, so d ln m/d ln V is 0.14.", "The remaining notes are on the crystal's structure and ground state.", "The lowest calculated mixture of competing phases rests on the fitted energy of Fe, with which that metal's compounds are usually off by 0.1 eV for each of its atoms, and seldom by over 0.3. Alloys and other metal-rich compounds of Fe are left out in r²SCAN+U, and one of them might lower the mixture."]}, "run_times": {"this_property": ["r²SCAN+U relaxation in a fixed cell, 7 runs (20 atoms, 200 k-points, spin-polarised): from 2.3 min (3 steps) to 4.3 min (6 steps) on 16 vCPUs (AMD EPYC), summing to 23 min.", "r²SCAN+U single point with band energies, 3 runs (20 atoms, 200 k-points, spin-polarised): from 75 s (bands at 103 k-points) to 87 s (bands at 97 k-points) on 16 vCPUs (AMD EPYC), summing to 4.1 min.", "Together these used 7.3 vCPU-hours."]}}